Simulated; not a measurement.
{"formula": "Zr2TiNiPd3As4", "space_group": "Pm", "property": "relaxed structure and formation energy", "method": {"name": "r²SCAN", "program": "dft", "known_error": "On compounds other than oxides and halides in our tests, it missed measured formation enthalpies by 0.06 eV per atom and volumes by 1.6% on average. Its competing phases and elements may have used any of our builds. Put on one zero, their energies agreed within 0.13 meV per atom in nine of ten, but about one magnetic run in fifty ended in another state."}, "notes": ["A learned potential took the relaxation's first steps, and DFT finished it. No distortion of lower symmetry was looked for, except any that an order of spins or orbitals brings, so the crystal may be unstable against one.", "The hull is built from a list of measured and predicted phases of these elements, in the same method. Most of those were relaxed by a learned potential and then loosely by DFT, which in a few left the potential's cell as it was.", "In our tests the cohesive energies of 22 transition metals missed by 0.4 eV per atom on average, and a compound carries its elements' errors in proportion.", "The states at the Fermi level are averaged over about 0.1 eV.", "A label such as Zr1 counts that element's sites, in the structure's order.", "The formation energy is relative to ω-Zr (lower in r²SCAN than its usual form), ω-Ti (lower in r²SCAN than its usual form), ferromagnetic fcc Ni, fcc Pd (ferromagnetic in r²SCAN, unlike the real metal; the moments lower that metal by about 10 meV per Pd atom) and black As (not its usual form).", "Our list of phases has no other structure of this formula, so none was compared."], "structure": {"cell": {"a": 6.51, "b": 3.875, "c": 7.544, "beta": 90.42}, "sites": [["Zr", "1a", 0, 0, 0], ["Zr", "1b", 0.4329, 0.5, 0.5051], ["Ti", "1a", 0.508, 0, 0.1292], ["Ni", "1b", 0.3354, 0.5, 0.8744], ["Pd", "1a", 0.1198, 0, 0.3812], ["Pd", "1a", 0.5961, 0, 0.7599], ["Pd", "1b", 0.8211, 0.5, 0.2613], ["As", "1a", 0.2042, 0, 0.7045], ["As", "1a", 0.7181, 0, 0.4417], ["As", "1b", 0.2347, 0.5, 0.1756], ["As", "1b", 0.7103, 0.5, 0.9424]], "relaxed_in": "r²SCAN", "before_relaxation": {"source": "a calculated one from the Open Quantum Materials Database", "space_group": "Pm", "cell": {"a": 6.506, "b": 3.907, "c": 7.612, "beta": 90.13}, "sites": [["Zr", "1a", 0, 0, 0], ["Zr", "1b", 0.4318, 0.5, 0.5024], ["Ti", "1a", 0.5075, 0, 0.1286], ["Ni", "1b", 0.3327, 0.5, 0.8727], ["Pd", "1a", 0.1178, 0, 0.3797], ["Pd", "1a", 0.5968, 0, 0.758], ["Pd", "1b", 0.8181, 0.5, 0.2589], ["As", "1a", 0.2007, 0, 0.7017], ["As", "1a", 0.7199, 0, 0.4414], ["As", "1b", 0.234, 0.5, 0.1753], ["As", "1b", 0.711, 0.5, 0.9384]]}}, "values": {"formation_energy_eV_per_atom": -0.85, "energy_above_hull_meV_per_atom": 26, "cohesive_energy_eV_per_atom": 4.89, "band_gap_eV": 0.0, "states_at_fermi_level_per_eV_per_atom": 0.16, "unenhanced_sommerfeld_coefficient_mJ_per_K2_per_mol_of_atoms": 0.38, "density_g_per_cm3": 7.92, "volume_Å3_per_atom": 17.3, "magnetic_order": "none", "dimensions_of_bonding": 3, "is_polar": true, "nearest_neighbours_Å": {"Ni–As": 2.37, "Pd–As": 2.46, "Zr–As": 2.6, "Ti–As": 2.66}, "neighbours": {"Zr1": "5 As (1 at 2.60, 2 at 2.74 and 2 at 2.80 Å), 4 Pd (1 at 2.97, 2 at 3.01 and 1 at 3.18 Å), 2 Ni at 3.07 Å and 2 Ti at 3.35 and 3.44 Å", "Zr2": "5 As (2 at 2.73, 1 at 2.79 and 2 at 2.87 Å), 1 Ni at 2.86 Å, 5 Pd (2 at 2.92, 2 at 2.96 and 1 at 3.14 Å) and 2 Ti at 3.47 Å [1 more As at 3.75 Å]", "Ti": "5 As (2 at 2.66, 1 at 2.72 and 2 at 2.74 Å), 4 Pd (1 at 2.85, 2 at 2.98 and 1 at 3.17 Å), 2 Ni at 2.95 Å and 4 Zr (1 at 3.35, 1 at 3.44 and 2 at 3.47 Å)", "Ni": "4 As (1 at 2.37, 2 at 2.47 and 1 at 2.49 Å), 2 Pd at 2.72 Å, 3 Zr (1 at 2.86 and 2 at 3.07 Å) and 2 Ti at 2.95 Å [NiAs₄ tetrahedron, angles 95 to 116°]", "Pd1": "4 As (1 at 2.50, 2 at 2.59 and 1 at 2.66 Å), 2 Pd at 2.89 Å, 3 Zr (2 at 2.96 and 1 at 2.97 Å) and 1 Ti at 3.17 Å [PdAs₄ tetrahedron, angles 92 to 121°]", "Pd2": "4 As (2 at 2.49, 1 at 2.53 and 1 at 2.58 Å), 2 Ni at 2.72 Å, 1 Ti at 2.85 Å and 3 Zr (2 at 2.92 and 1 at 3.18 Å) [PdAs₄ tetrahedron, angles 99 to 115°]", "Pd3": "4 As (2 at 2.46, 1 at 2.51 and 1 at 2.77 Å), 2 Pd at 2.89 Å, 2 Ti at 2.98 Å and 3 Zr (2 at 3.01 and 1 at 3.14 Å)", "As1": "2 Ni at 2.47 Å, 2 Pd at 2.50 and 2.58 Å and 3 Zr (1 at 2.60 and 2 at 2.87 Å)", "As2": "4 Pd (2 at 2.46, 1 at 2.53 and 1 at 2.66 Å), 1 Ti at 2.72 Å and 2 Zr at 2.73 Å", "As3": "1 Ni at 2.37 Å, 3 Pd (2 at 2.59 and 1 at 2.77 Å), 2 Ti at 2.66 Å and 3 Zr (1 at 2.79 and 2 at 2.80 Å)", "As4": "3 Pd (2 at 2.49 and 1 at 2.51 Å), 1 Ni at 2.49 Å, 2 Zr at 2.74 Å and 2 Ti at 2.74 Å"}, "shortest_distances_of_other_pairs_Å": {"Zr–Zr": 3.87, "Ti–Ti": 3.87, "Ni–Ni": 3.87}, "lowest_mixture_of_other_formulas": [{"formula": "Zr3Pd4As4", "space_group": "Pm", "share_of_atoms": 0.667, "formation_energy_eV_per_atom": -0.934, "structure_is_from": "OQMD"}, {"formula": "Ti3Ni4As4", "space_group": "Pm", "share_of_atoms": 0.167, "formation_energy_eV_per_atom": -0.76, "structure_is_from": "OQMD"}, {"formula": "Ti3Ni2Pd2As4", "space_group": "Pm", "share_of_atoms": 0.167, "formation_energy_eV_per_atom": -0.757, "structure_is_from": "OQMD"}], "energy_above_that_mixture_meV_per_atom": 26}, "notes_on_the_results": {"notes": ["Through its 5 As, Zr1 shares edges with 2 Zr, 2 Ti, 2 Ni and 4 Pd, and corners with 4 Zr (Zr–As–Zr 132 to 136°), 4 Ti, 2 Ni and 6 Pd. Through its 5 As, Zr2 shares edges with 2 Zr, 2 Ti, 1 Ni and 5 Pd, and corners with 4 Zr (Zr–As–Zr 132 to 136°), 3 Ni and 5 Pd. Through its 5 As, Ti shares edges with 4 Zr, 2 Ti, 2 Ni and 4 Pd, and corners with 4 Zr and 8 Pd. Through its 4 As, Ni shares edges with 3 Zr, 2 Ti and 2 Pd, and corners with 5 Zr, 2 Ni (Ni–As–Ni 103°) and 6 Pd. Through its 4 As, Pd1 shares edges with 3 Zr, 1 Ti and 2 Pd, and corners with 5 Zr, 3 Ti, 4 Ni and 4 Pd (Pd–As–Pd 97 to 119°). Through its 4 As, Pd2 shares edges with 3 Zr, 1 Ti and 2 Ni, and corners with 3 Zr, 3 Ti and 8 Pd (Pd–As–Pd 102 to 128°). Through its 4 As, Pd3 shares edges with 3 Zr, 2 Ti and 2 Pd, and corners with 3 Zr, 2 Ti, 2 Ni and 6 Pd (Pd–As–Pd 104 to 128°).", "No lower state came from starting with parallel or opposed spins.", "It has no gap, as the valence and conduction bands overlap, by at least 0.38 eV."]}, "run_times": {"relaxation_and_ground_state": ["The learned potential PET-OMat, first guess at the structure, which DFT may not use (11 atoms): 9 s on 4 vCPUs (AMD EPYC).", "r²SCAN single point, 4 runs (11 atoms): from 32 s (168 k-points, light settings) to 59 s (192 k-points, light settings) on 4 vCPUs (Intel Xeon), summing to 3.1 min.", "r²SCAN single point, 8 runs: from 9 s (11 atoms, 168 k-points, spin-polarised, light settings) to 61 s (22 atoms, 96 k-points, spin-polarised, light settings) on 16 vCPUs, summing to 4.0 min.", "r²SCAN relaxation (11 atoms, 210 k-points, 5 steps): 29 s on 16 vCPUs (Intel Xeon).", "r²SCAN single point with band energies, 3 runs (11 atoms, 240 k-points): from 29 s (bands at 335 k-points) to 2.1 min (bands at 1,108 k-points) on 16 vCPUs (Intel Xeon), summing to 3.1 min.", "Together these used 2.3 vCPU-hours."]}}